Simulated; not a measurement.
{"formula": "PbSnWO6", "space_group": "P-31c", "property": "spin–orbit splittings at the band edges", "method": {"name": "r²SCAN with spin–orbit coupling", "program": "dft", "known_error": "In our tests on 11 semiconductors with no atom heavier than tellurium, r²SCAN's split-off energies were typically 5% under the measured ones (in Carrier and Wei, arXiv:cond-mat/0403409), while its gaps are usually too narrow, and its spin splittings have had only one test against measurement (Sakano et al., arXiv:1205.3005)."}, "notes": ["The bands, and so the gap, were made self-consistent with spin–orbit coupling, with no atom moved.", "The crystal has an inversion, which with time reversal keeps every level twofold, so no band's spins are split.", "The remaining notes are on the crystal's structure and ground state.", "The gap in r²SCAN is typically 20 to 30% too narrow, by our tests."], "structure": {"cell": {"a": 5.365, "c": 10.503}, "sites": [["Pb", "2b", 0, 0, 0], ["Sn", "2c", "1/3", "2/3", 0.25], ["W", "2d", "2/3", "1/3", 0.25], ["O", "12i", 0.0184, 0.3942, 0.6459]], "relaxed_in": "r²SCAN", "starting_structure": "a calculated one from the Alexandria database"}, "values": {"r²SCAN_gap_without_the_coupling_eV": 1.72, "r²SCAN_gap_with_the_coupling_eV": 1.69, "valence_top_at": "Γ", "conduction_bottom_at": "Γ", "valence_spin_splitting_meV": 0, "valence_spin_splitting_coefficient_α_eV_Å": 0, "conduction_spin_splitting_meV": 0, "conduction_spin_splitting_coefficient_α_eV_Å": 0}, "ground_state": {"method": "r²SCAN", "program": "dft", "energy_above_hull_meV_per_atom": 108, "magnetic_order": "none"}, "notes_on_the_results": {"notes": ["Without the coupling, neither edge is a threefold level that lies clear of the other bands, so no split-off energy is given."]}, "run_times": {"this_property": ["r²SCAN+SOC single point with band energies (18 atoms, 48 k-points, with a search for the band edges over many further k-points): 12 s on 16 vCPUs (Intel Xeon)."]}}